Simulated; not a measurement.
{"formula": "Bi2TiO5", "space_group": "Cmcm", "property": "orbital make-up of the electronic states", "method": {"name": "r²SCAN, with Löwdin's projections of the states", "program": "our DFT code", "known_error": "In our tests on 61 crystals, our DFT code and VASP agreed within 0.05 eV on a centre and 1 point on a share nine times in ten, but another choice of orbitals often changes a share by 10 to 60% of itself, and typically moves a centre by 0.1 eV, or by 0.3 for an early metal's d and 0.7 for a metal's p."}, "notes": ["Our DFT code projects the states on free atoms' orbitals, made orthogonal by Löwdin's method, and our own script averages over energy, so counts and shares are approximate.", "A shell's centre is the mean energy of the middle 80% of its filled states, over all its element's atoms, and its marks are the means around their 10% and 90% points. Its count includes its share of the bonds, so a formally empty shell has one too.", "What a shell has below the lowest energy that is counted, as in the 2s bands of N, O and F, is left out, so its count can be short.", "Energies are from the valence-band top, and states are counted down to −12 eV, or −17 for Bi 6s. A shell may have gaps between its marks, so its centre is a mean and needn't be a level. Weight in a distant band can pull a mark far out, and the centre too.", "The shares of the highest filled and the lowest empty state are means over any states that are degenerate with them. Those within 0.3 eV can differ, since a flatter band nearby can outweigh that state.", "The rest of the states lies in shells that aren't named, such as most elements' outer s, or in no orbital, as between the atoms. Most metals' empty p shells aren't projected on, so their neighbours' counts and shares take in part of that weight.", "These states are calculated without spin–orbit coupling, which would split Bi 6p.", "The remaining notes are on the crystal's structure and ground state.", "With spin–orbit coupling a gap in r²SCAN is usually too narrow, so it needn't be nearer the real one than the gap without."], "values": {"filled_shells": {"Bi 6s": {"electrons_per_atom": 1.7, "centre_eV": -8.43, "lower_mark_eV": -10.4, "upper_mark_eV": -1.0}, "Bi 6p": {"electrons_per_atom": 1.3, "centre_eV": -3.98, "lower_mark_eV": -5.4, "upper_mark_eV": -1.5}, "Ti 3d": {"electrons_per_atom": 2.0, "centre_eV": -3.15, "lower_mark_eV": -5.0, "upper_mark_eV": -1.5}, "O 2p": {"electrons_per_atom": 5.0, "centre_eV": -2.79, "lower_mark_eV": -5.4, "upper_mark_eV": -0.9}}, "shares_within_0.3_eV_of_the_valence_band_top_percent": {"O 2p": 76, "Bi 6s": 16, "Bi 6p": 5, "Ti 3d": 2, "the rest": 2}, "shares_within_0.3_eV_of_the_conduction_band_bottom_percent": {"Bi 6p": 46, "Ti 3d": 31, "O 2p": 10, "Bi 6s": 7, "the rest": 6}, "shares_of_the_highest_filled_state_percent": {"O 2p": 75, "Bi 6s": 19, "Bi 6p": 4, "the rest": 1}, "shares_of_the_lowest_empty_state_percent": {"Bi 6p": 52, "Ti 3d": 20, "O 2p": 13, "Bi 6s": 7, "the rest": 8}}, "structure": {"cell": {"a": 3.958, "b": 12.531, "c": 10.222}, "sites": [["Bi", "8f", 0, 0.1437, 0.0745], ["Ti", "4c", 0, 0.8385, 0.25], ["O", "4c", 0, 0.2961, 0.25], ["O", "8f", 0, 0.0654, 0.6165], ["O", "8f", 0, 0.2749, 0.5816]], "relaxed_in": "r²SCAN", "starting_structure": "a calculated one from the Materials Project"}, "ground_state": {"method": "r²SCAN", "program": "our DFT code", "energy_above_hull_meV_per_atom": 114, "magnetic_order": "none"}, "notes_on_the_results": {"notes": ["The remaining notes are on the crystal's structure and ground state.", "Another structure of this formula, one from the Materials Project in space group Cmc2_1, lies 101 meV per atom below the crystal.", "Without spin–orbit coupling, a wide gap in r²SCAN of an oxide of Bi is typically within about 10% of the measured edge of absorption."]}, "run_times": {"this_property": ["Our DFT code, r²SCAN single point with density of states (16 atoms, 147 k-points, 1,350-point k-mesh for the density of states): 37 s on 16 vCPUs (AMD EPYC)."]}}